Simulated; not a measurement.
{"formula": "BiTeCl", "space_group": "P6_3mc", "property": "lattice thermal conductivity", "of": {"temperature_K": 600}, "method": {"name": "the phonons' Boltzmann equation with three-phonon, four-phonon and isotope scattering, and wave-like tunnelling between branches, on forces from r²SCAN+rVV10", "program": "The DFT code, phono3py 4.13 and FourPhonon 1.3, with our own scripts for the force constants", "known_error": "In our test of r²SCAN+rVV10 near 300 K on 14 crystals of layers or chains, and none of molecules, it was typically a factor of 1.4 from the measured value, and mostly too high."}, "notes": ["The crystal is taken as perfectly ordered, and any mixing of its elements on one kind of site, as in a solid solution, would usually lower the conductivity, and greatly if their masses differ widely.", "The conductivity is a mean over directions, for the perfect lattice as it is at 0 K, whether or not that survives to this temperature.", "The force constants were fitted to the forces in 124 randomly displaced supercells, with Born charges found by perturbation theory with r²SCAN.", "Across weak bonds the value is the least sure: in three layered crystals, other random supercells moved it by 11 to 24%, and the ratio of the best direction to the worst by up to 37%.", "The strongest bonds set the cubic forces' share, which says little of a loosely held atom.", "The carriers' medians are weighted by the heat that each mode carries, and that of the free path needn't be the product of the other two. These medians follow whichever modes still carry the heat, so more scattering can raise them.", "The carriers' speed along a direction is only its part that way, and the figures that name no direction are of the mean.", "Branches are counted from the lowest at each wavevector.", "The phonons' mesh has 2,023 wavevectors, and a listed mode's share of the heat is that of all its equivalent wavevectors together. The modes nearest Γ also stand for the longer waves that the mesh misses, so their shares, and those of the lowest frequencies, depend on the mesh. The four-phonon rates are sampled at random, so the lifetime and share of a mode that is scattered mostly that way can be far off.", "Tunnelling between branches is in the conductivity, and is left out of the shares of the heat and of the medians.", "Wavevectors q are in the reciprocal axes of the conventional cell.", "The vibrations are calculated without spin–orbit coupling, which can shift them with such heavy atoms.", "The remaining notes are on the crystal's structure and ground state.", "Without spin–orbit coupling, the gap in r²SCAN+rVV10 of a compound of Pb, Bi or Po can be far wider than the real one, as it is in PbTe and Bi₂Te₃.", "With spin–orbit coupling a gap in r²SCAN+rVV10 is usually too narrow, so it needn't be nearer the real one than the gap without."], "caution": "Some of these results are doubtful; see the notes after them.", "structure": {"cell": {"a": 4.257, "c": 12.628}, "sites": [["Bi", "2b", "1/3", "2/3", 0], ["Te", "2b", "1/3", "2/3", 0.3619], ["Cl", "2a", 0, 0, 0.1324]], "relaxed_in": "r²SCAN+rVV10", "starting_structure": "a calculated one from the Materials Project"}, "values": {"conductivity_W_per_m_K": 1.2, "conductivity_by_axis_W_per_m_K": {"a": 1.6, "b": 1.6, "c": 0.4}, "isotopically_pure_conductivity_W_per_m_K": 1.2, "conductivity_in_100_nm_grains_W_per_m_K": 0.93, "conductivity_by_axis_within_one_100_nm_grain_W_per_m_K": {"a": 1.2, "b": 1.2, "c": 0.31}, "frequency_below_which_heat_is_carried_in_100_nm_grains_cm-1": {"50%": 34, "90%": 70}, "percent_of_heat_by_the_lowest_three_branches_in_100_nm_grains": 52, "lattice_thermal_diffusivity_mm2_per_s": 0.94, "isochoric_heat_capacity_MJ_per_m3_K": 1.25, "heat_carriers": {"median_free_path_nm": 11, "median_speed_km_per_s": 1.4, "median_lifetime_ps": 8.5, "percent_of_heat_capacity_that_carries_half_the_heat": 2.4}, "heat_carriers_along_the_best_direction": {"median_speed_km_per_s": 1.2, "median_lifetime_ps": 7.8, "percent_of_heat_capacity_that_carries_half_the_heat": 1.6}, "heat_carriers_along_the_worst_direction": {"median_speed_km_per_s": 0.83, "median_lifetime_ps": 15, "percent_of_heat_capacity_that_carries_half_the_heat": 0.35}, "frequency_below_which_heat_is_carried_cm-1": {"50%": 30, "90%": 61}, "percent_of_heat_by_frequency_cm-1": {"0 to 20": 33, "20 to 40": 35, "40 to 60": 21, "60 to 80": 3, "80 to 100": 1, "100 to 120": 3, "over 120": 3}, "percent_of_heat_by_branch": {"1": 14, "2": 20, "3": 25, "4": 11, "5": 14, "6": 9, "7 to 18": 8}, "modes_that_carry_the_most_heat": [{"branch": 3, "at": "q = (1/17, 0, 0)", "equivalent_wavevectors": 6, "frequency_cm-1": 16, "speed_km_per_s": 3.0, "lifetime_ps": 54, "percent_of_heat": 5.5}, {"branch": 2, "at": "q = (1/17, 0, 0)", "equivalent_wavevectors": 6, "frequency_cm-1": 9, "speed_km_per_s": 1.7, "lifetime_ps": 140, "percent_of_heat": 4.4}, {"branch": 3, "at": "q = (1/17, 0, 1/7)", "equivalent_wavevectors": 12, "frequency_cm-1": 18, "speed_km_per_s": 2.8, "lifetime_ps": 26, "percent_of_heat": 3.7}, {"branch": 2, "at": "q = (1/17, 0, 1/7)", "equivalent_wavevectors": 12, "frequency_cm-1": 10, "speed_km_per_s": 1.6, "lifetime_ps": 60, "percent_of_heat": 2.9}, {"branch": 1, "at": "q = (1/17, 0, 1/7)", "equivalent_wavevectors": 12, "frequency_cm-1": 9, "speed_km_per_s": 1.2, "lifetime_ps": 53, "percent_of_heat": 1.6}, {"branch": 3, "at": "q = (0, 0, 1/7)", "equivalent_wavevectors": 2, "frequency_cm-1": 8, "speed_km_per_s": 2.0, "lifetime_ps": 150, "percent_of_heat": 1.5}, {"branch": 2, "at": "q = (1/17, 1/17, 1/7)", "equivalent_wavevectors": 12, "frequency_cm-1": 17, "speed_km_per_s": 1.7, "lifetime_ps": 32, "percent_of_heat": 1.3}, {"branch": 4, "at": "q = (1/17, 0, 2/7)", "equivalent_wavevectors": 12, "frequency_cm-1": 21, "speed_km_per_s": 2.4, "lifetime_ps": 14, "percent_of_heat": 1.2}], "heat_capacity_weighted_anharmonic_linewidth_percent_of_frequency": 6.4, "that_linewidth_without_four_phonon_scattering_percent": 4.0, "cubic_forces_at_classical_thermal_displacements_percent_of_harmonic": 28, "four_phonon_percent_of_heat_carrying_phonons_scattering": 21, "tunnelling_percent_of_conductivity": 8}, "ground_state": {"method": "r²SCAN+rVV10", "program": "dft", "energy_above_hull_meV_per_atom": 0, "magnetic_order": "none"}, "notes_on_the_results": {"notes": ["The conductivity would be 30% higher without four-phonon scattering, and 4% lower in the relaxation-time approximation.", "Our own correction for the longest sound waves, which phono3py's mesh samples poorly, gives 9% of the conductivity.", "The grains' walls are taken to scatter every phonon. The conductivity in grains includes 0.10 W/(m K) of tunnelling, which was calculated again with the walls' scattering added to the modes' widths. The values by axis within one grain include tunnelling.", "Tunnelling isn't calculated again for the mean values without four-phonon scattering and with one isotope of each element, but is held at 0.10 W/(m K).", "By the fitted force constants, the lowest optical mode at Γ is 19 cm⁻¹, moving the atoms mostly perpendicular to c, with 64% of its kinetic energy on Bi and 31% on Te; and the lowest mode of the waves that double the cell, at A, is 14 cm⁻¹, moving the atoms mostly perpendicular to c, with 61% of its kinetic energy on Bi and 32% on Te. Under 40 cm⁻¹ the fit can be off by tens of cm⁻¹, and can hide a weak instability. A mode can be low because its atoms are heavy, so these shares needn't show which atom is held most loosely.", "At 600 K its phonons are strongly damped. Heat then also shifts their frequencies, which is left out, and can change the value by a third or more.", "A separate calculation of its harmonic spectrum, by frozen waves, found no imaginary mode at its own wavevectors."]}, "run_times": {"this_property": ["Drawing of randomly displaced supercells: 1 s on 4 vCPUs (AMD EPYC).", "r²SCAN+rVV10 single point, 98 runs: from 7 s (18 atoms, 18 k-points) to 26 s (30 atoms, 8 k-points) on 16 vCPUs, summing to 17 min.", "r²SCAN+rVV10 single point, 30 runs: from 15 s to 23 s (both of those: 18 atoms, 16 k-points) on 4 vCPUs (AMD EPYC), summing to 9.8 min.", "r²SCAN DFPT permittivity and Born charges with their ground state (6 atoms, 147 k-points, further k-points of its own for the field's response): 1.9 min on 4 vCPUs (AMD EPYC).", "phono3py and FourPhonon, phonon Boltzmann transport with three-phonon scattering and randomly sampled four-phonon processes, after a fit of force constants to given forces (6 atoms, 2,023 three-phonon q-points): 3.9 min on 16 vCPUs (AMD EPYC).", "Together these used 6.3 vCPU-hours."]}}